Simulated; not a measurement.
{"material": "Hf0.5Zr0.5O2 with La on 6.25% of the cation sites, Y on 6.25% of the cation sites and compensating vacancies on 3.12% of the O sites, stress-free", "series": ["Hf0.5Zr0.5O2 with 2 La on cation sites, 2 X on cation sites and 2 anion vacancies, in a cell of 32 formula units, stress-free: the element X changes", "Hf0.5Zr0.5O2 with n La on cation sites, n Y on cation sites and n anion vacancies, in a cell of 32 formula units, stress-free: the number n changes", "Fluorite oxides with 2 La on cation sites, 2 Y on cation sites and 2 anion vacancies, in a cell of 32 formula units, stress-free: the host changes"], "method": "Plane-wave PAW DFT in our DFT code, with static nuclei, in a neutral periodic cell of 32 formula units, Hf14Zr14La2Y2O62. Structures were searched with the learned potential PET-MAD, which also proposed the steps, and relaxed on r²SCAN+rVV10's forces at the k-point (¼, ¼, ¼). Values in r²SCAN, PBEsol and LDA are each relaxed again in that functional, on its own lattice, and HSE06's are single points on the r²SCAN+rVV10 structures. Energies, gaps and charges are taken on four k-points that include Γ, after a search for lower electronic states, which also tries spin in the main method, and in the others if the gap is narrow. A gap is between the last filled and the first empty level there, a defect's included. The smooth cutoff is centred at 570 eV, or 510 eV in HSE06. The cell's edges are free and its angles held, but for the monoclinic phase's own. The polar phase's long axis is a, its polar and spacer layers alternate along b, and its polar axis is c. Space groups are those of the pure oxides. Each phase was tested for a plateau by relaxing its atoms further, towards 0.001 eV/Å, and then its cell if they moved, and any fall of over 0.5 meV per formula unit was kept. The cations are in one fixed quasi-random arrangement. Coordinations are Hoppe's effective ones, with their weighted bond lengths. PET-MAD tried each compensating vacancy or guest anion on each site in turn, separately in each stress-free phase. With several such vacancies that reaches only a few of their arrangements, so a phase's lowest one may lie several to tens of meV per formula unit under the one that is given. The search for the tetragonal phase leans against forms in which Hf and Zr lose their eighth bond, and of two searches for a sevenfold phase, one that keeps it whole is preferred to one that half collapses. Two cells' levels are lined up by the mean electrostatic potential at their O atoms. There is no vibrational, surface or interface energy.", "known_errors": ["The checks against measurements give mean differences, for r²SCAN+rVV10 unless another method is named. Our marks were set beforehand. A value's is in brackets, and changes between compositions or stresses have to be within 50% of their size, with 80% going the right way.", "The polar phase's lattice constants, against measured ones of HfO2 with Ce, Y or Zr and of ZrO2: 0.6% off on 16 values (mark 1%). This met our marks.", "The HSE06 gap, against a film of Hf0.5Zr0.5O2: 6% too high on 1 value (mark 10%). This met our marks.", "The tetragonal phase's energy over the monoclinic's at 0 K, against the heats of that change in hot HfO2 and ZrO2: 28% too high on 2 values (mark 30%); the change is 98% off. This missed our marks.", "Whether the dopants with which one lab found a high remanent polarisation (Y, La, Sr, Ba, Nd, Sm and Er) favour polar over monoclinic HfO2, at 6.25%, more than those with a low one (Al, Ga, In, Mg, Co and Ni): 42 of 42 pairs go the right way. This met our marks. The order within either group wasn't tested.", "Which way HfO2's phases move with more Y, Sr, Ba, Mg or Ce, against experiment: 5 of 6 go the right way. This met our marks. The wrong one is Mg's.", "Other dopants weren't checked, nor the effects of vacancies or strain.", "VASP's r²SCAN+rVV10 differs by 6% on 23 energies (of 36 meV per formula unit on average).", "In undoped crystals, on 33 energies (of 47 meV per formula unit on average), the differences from the RPA are 6% for r²SCAN+rVV10, 33% for r²SCAN, 13% for PBEsol, 35% for LDA and 50% for HSE06.", "A doped cell's stress-free phases are searched twice, the second time harder. So a lower form may remain.", "Another quasi-random arrangement of the dopants changed 84 energies between phases by 24% on average, and 28 meV per formula unit at most."], "energy_over_the_polar_phase_meV_per_formula_unit": {"monoclinic (P2₁/c)": {"r²SCAN+rVV10": -7.8, "r²SCAN": -20.2, "PBEsol": -18.8, "LDA": -6.9, "HSE06": -26.4, "methods_agree_on_the_sign": "yes"}, "antipolar orthorhombic (Pbca)": {"r²SCAN+rVV10": -2.9, "r²SCAN": 0.1, "PBEsol": 0.8, "LDA": 0.2, "HSE06": 4.1, "methods_agree_on_the_sign": "no"}, "tetragonal (P4₂/nmc)": {"r²SCAN+rVV10": -11.7, "r²SCAN": -5.0, "PBEsol": -12.7, "LDA": -29.1, "HSE06": -6.6, "methods_agree_on_the_sign": "yes"}}, "lowest_of_these": {"r²SCAN+rVV10": "tetragonal", "r²SCAN": "monoclinic", "PBEsol": "monoclinic", "LDA": "tetragonal", "HSE06": "monoclinic", "note": "In r²SCAN+rVV10 a cell that isn't counted as its phase lies lower still: the Pbcn start's end."}, "r²SCAN+rVV10_over_the_polar_phase_in_two_other_quasi_random_arrangements_searched_once_meV_per_formula_unit": [{"monoclinic": -39.3, "antipolar": -30.2, "tetragonal": -47.2}, {"monoclinic": -7.3, "antipolar": -8.3, "tetragonal": -37.6}], "changes": {"from": "Hf0.5Zr0.5O2, stress-free", "the monoclinic (P2₁/c) phase's energy over the polar phase's, in meV per formula unit": {"r²SCAN+rVV10": 31.1, "r²SCAN": 35.5, "PBEsol": 37.6, "LDA": 37.3, "HSE06": 39.2, "methods_agree_on_the_sign": "yes"}, "the antipolar orthorhombic (Pbca) phase's energy over the polar phase's, in meV per formula unit": {"r²SCAN+rVV10": 13.9, "r²SCAN": 13.1, "PBEsol": 14.8, "LDA": 16.1, "HSE06": 14.6, "methods_agree_on_the_sign": "yes"}, "the tetragonal (P4₂/nmc) phase's energy over the polar phase's, in meV per formula unit": {"r²SCAN+rVV10": -65.6, "r²SCAN": -61.4, "PBEsol": -63.2, "LDA": -68.3, "HSE06": -60.8, "methods_agree_on_the_sign": "yes"}, "the polar phase's gap, in eV": {"r²SCAN+rVV10": -0.35, "r²SCAN": -0.31, "PBEsol": -0.25, "LDA": -0.29, "HSE06": -0.36, "methods_agree_on_the_sign": "yes"}, "the polar phase's last filled and first empty levels, in eV": {"HSE06": [-0.01, -0.37]}}, "phases": {"polar orthorhombic (Pca2₁)": {"search": "PET-MAD relaxed 219 starts, of which 188 kept this phase, and r²SCAN+rVV10 refined 18.", "r²SCAN+rVV10": {"a_b_c_A": [5.273, 5.097, 5.149], "volume_per_cation_site_A3": 34.59, "by_element": {"La": {"coordination": 7.1, "bond_A": 2.414, "bader_charge_e": 2.15}, "Hf": {"coordination": 6.5, "bond_A": 2.124, "bader_charge_e": 2.72}, "Zr": {"coordination": 6.6, "bond_A": 2.145, "bader_charge_e": 2.68}, "Y": {"coordination": 6.7, "bond_A": 2.287, "bader_charge_e": 2.24}, "O": {"coordination": 3.3, "bond_A": 2.147, "bader_charge_e": -1.36}}, "mean_anion_shifts_from_fluorite_A": {"tetragonal_along_a": 0.304, "polar_along_c": 0.232, "antipolar_along_c": 0.226}, "rms_shift_from_the_pure_phase_A": 0.22}, "r²SCAN": {"a_b_c_A": [5.29, 5.108, 5.163]}, "PBEsol": {"a_b_c_A": [5.262, 5.09, 5.141]}, "LDA": {"a_b_c_A": [5.212, 5.052, 5.1]}, "gap_eV": {"r²SCAN+rVV10": 4.23, "r²SCAN": 4.27, "PBEsol": 3.78, "LDA": 3.76, "HSE06": 5.36}, "lowest_sites_found": [{"what": "anion vacancy", "bonded_sites": ["Hf", "Y", "Zr"], "nearest_dopant_A": 2.0, "nearest_vacancy_A": 5.8}, {"what": "anion vacancy", "bonded_sites": ["Hf", "Hf", "Zr"], "nearest_dopant_A": 3.5, "nearest_vacancy_A": 5.8}]}, "monoclinic (P2₁/c)": {"search": "PET-MAD relaxed 171 starts, of which 171 kept this phase, and r²SCAN+rVV10 refined 18.", "r²SCAN+rVV10": {"a_b_c_A": [5.304, 5.15, 5.244], "angles_deg": [90.0, 90.0, 98.1], "volume_per_cation_site_A3": 35.45, "by_element": {"La": {"coordination": 6.4, "bond_A": 2.4, "bader_charge_e": 2.14}, "Hf": {"coordination": 6.5, "bond_A": 2.124, "bader_charge_e": 2.71}, "Zr": {"coordination": 6.4, "bond_A": 2.136, "bader_charge_e": 2.67}, "Y": {"coordination": 6.4, "bond_A": 2.267, "bader_charge_e": 2.25}, "O": {"coordination": 3.3, "bond_A": 2.142, "bader_charge_e": -1.36}}}, "r²SCAN": {"a_b_c_A": [5.336, 5.176, 5.246], "angles_deg": [90.0, 90.0, 98.4]}, "PBEsol": {"a_b_c_A": [5.31, 5.157, 5.23], "angles_deg": [90.0, 90.0, 98.6]}, "LDA": {"a_b_c_A": [5.252, 5.109, 5.196], "angles_deg": [90.0, 90.0, 98.5]}, "gap_eV": {"r²SCAN+rVV10": 3.9, "r²SCAN": 3.97, "PBEsol": 3.46, "LDA": 3.4, "HSE06": 4.95}, "last_filled_and_first_empty_levels'_shifts_from_the_polar_phase_eV": {"HSE06": [0.08, -0.34]}, "lowest_sites_found": [{"what": "anion vacancy", "bonded_sites": ["Hf", "Y", "Zr"], "nearest_dopant_A": 2.1, "nearest_vacancy_A": 7.5}, {"what": "anion vacancy", "bonded_sites": ["Hf", "La", "Zr"], "nearest_dopant_A": 2.1, "nearest_vacancy_A": 7.5}]}, "antipolar orthorhombic (Pbca)": {"search": "PET-MAD relaxed 171 starts, of which 171 kept this phase, and r²SCAN+rVV10 refined 18.", "r²SCAN+rVV10": {"a_b_c_A": [5.272, 5.067, 5.146], "volume_per_cation_site_A3": 34.37, "by_element": {"La": {"coordination": 7.2, "bond_A": 2.439, "bader_charge_e": 2.15}, "Hf": {"coordination": 6.6, "bond_A": 2.126, "bader_charge_e": 2.72}, "Zr": {"coordination": 6.5, "bond_A": 2.142, "bader_charge_e": 2.68}, "Y": {"coordination": 6.8, "bond_A": 2.279, "bader_charge_e": 2.25}, "O": {"coordination": 3.3, "bond_A": 2.145, "bader_charge_e": -1.36}}}, "r²SCAN": {"a_b_c_A": [5.283, 5.082, 5.161]}, "PBEsol": {"a_b_c_A": [5.26, 5.064, 5.139]}, "LDA": {"a_b_c_A": [5.218, 5.025, 5.096]}, "gap_eV": {"r²SCAN+rVV10": 4.16, "r²SCAN": 4.2, "PBEsol": 3.72, "LDA": 3.71, "HSE06": 5.28}, "last_filled_and_first_empty_levels'_shifts_from_the_polar_phase_eV": {"HSE06": [-0.05, -0.14]}, "lowest_sites_found": [{"what": "anion vacancy", "bonded_sites": ["Hf", "Y", "Zr"], "nearest_dopant_A": 2.0, "nearest_vacancy_A": 6.6}, {"what": "anion vacancy", "bonded_sites": ["Hf", "Hf", "La"], "nearest_dopant_A": 2.0, "nearest_vacancy_A": 6.6}]}, "tetragonal (P4₂/nmc)": {"search": "PET-MAD relaxed 187 starts, of which 178 kept this phase, and r²SCAN+rVV10 refined 17.", "r²SCAN+rVV10": {"a_b_c_A": [5.131, 5.13, 5.166], "volume_per_cation_site_A3": 34.0, "by_element": {"La": {"coordination": 7.9, "bond_A": 2.425, "bader_charge_e": 2.15}, "Hf": {"coordination": 6.5, "bond_A": 2.137, "bader_charge_e": 2.73}, "Zr": {"coordination": 6.9, "bond_A": 2.162, "bader_charge_e": 2.69}, "Y": {"coordination": 7.6, "bond_A": 2.327, "bader_charge_e": 2.26}, "O": {"coordination": 3.4, "bond_A": 2.168, "bader_charge_e": -1.37}}, "rms_shift_from_the_pure_phase_A": 0.22, "share_of_Hf_and_Zr_with_eight_bonds_of_those_that_vacancies_allow": 0.86}, "r²SCAN": {"a_b_c_A": [5.146, 5.151, 5.186]}, "PBEsol": {"a_b_c_A": [5.12, 5.121, 5.151]}, "LDA": {"a_b_c_A": [5.08, 5.079, 5.099]}, "gap_eV": {"r²SCAN+rVV10": 4.59, "r²SCAN": 4.48, "PBEsol": 4.1, "LDA": 4.08, "HSE06": 5.74}, "last_filled_and_first_empty_levels'_shifts_from_the_polar_phase_eV": {"HSE06": [-0.1, 0.28]}, "lowest_sites_found": [{"what": "anion vacancy", "bonded_sites": ["Hf", "Hf", "Zr", "Zr"], "nearest_dopant_A": 4.0, "nearest_vacancy_A": 5.7}, {"what": "anion vacancy", "bonded_sites": ["Hf", "Hf", "Zr", "Zr"], "nearest_dopant_A": 4.0, "nearest_vacancy_A": 5.7}]}, "non-polar orthorhombic (Pbcn)": {"search": "PET-MAD relaxed 411 starts, of which 28 kept this phase, and r²SCAN+rVV10 refined 8.", "not_found": "In r²SCAN+rVV10 it relaxed to a structure nearer to the cubic phase. It ended 0.45 Å rms from the pure cubic phase, with 13 atoms over 0.7 Å from its sites, and 18% of the way to the monoclinic phase. That end lies at -27.1 meV per formula unit from the polar phase."}}, "r²SCAN+rVV10_structure_of_the_polar_phase": {"cell_A": [[10.546, 0.0, 0.0], [0.0, 10.193, 0.0], [0.0, 0.0, 10.298]], "fractional_positions": {"La": "0.0113 0.9982 0.0013; 0.4918 0.5043 0.5030", "Hf": "0.0168 0.0103 0.4921; 0.9819 0.2430 0.7503; 0.0092 0.5060 0.5051; 0.9822 0.7412 0.2504; 0.2629 0.2435 0.4952; 0.2376 0.7523 0.5179; 0.5041 0.2323 0.2527; 0.4900 0.2451 0.7597; 0.5185 0.5062 0.9941; 0.4905 0.7384 0.2327; 0.7405 0.0092 0.7513; 0.7675 0.2453 0.0024; 0.7712 0.2433 0.4980; 0.7676 0.7333 0.9930", "Zr": "0.9863 0.2485 0.2479; 0.0183 0.5075 0.0017; 0.9800 0.7367 0.7445; 0.2386 0.0108 0.2509; 0.2401 0.0098 0.7350; 0.2609 0.2309 0.9819; 0.2325 0.5087 0.7509; 0.2674 0.7379 0.9991; 0.5209 0.0064 0.0013; 0.5203 0.0200 0.5198; 0.7406 0.0044 0.2520; 0.7312 0.5086 0.2488; 0.7352 0.5087 0.7481; 0.7598 0.7402 0.4962", "Y": "0.2355 0.5212 0.2682; 0.4887 0.7479 0.7541", "O": "0.1473 0.1525 0.1265; 0.1189 0.1519 0.3731; 0.1355 0.1413 0.6160; 0.1281 0.1484 0.8581; 0.0790 0.4066 0.1771; 0.1756 0.4162 0.4525; 0.0652 0.4074 0.6859; 0.1869 0.4062 0.9337; 0.1291 0.6565 0.1256; 0.1026 0.6484 0.3850; 0.1210 0.6372 0.6291; 0.1153 0.6372 0.8756; 0.0753 0.9077 0.1997; 0.1843 0.9173 0.4229; 0.0847 0.8914 0.6528; 0.1963 0.8893 0.8922; 0.3903 0.1357 0.1244; 0.3772 0.0939 0.3807; 0.3886 0.1333 0.6253; 0.3705 0.0974 0.8707; 0.3816 0.3491 0.3544; 0.3286 0.3580 0.6585; 0.4274 0.3396 0.9281; 0.3895 0.6013 0.1282; 0.3621 0.6814 0.3805; 0.3544 0.6272 0.6352; 0.3669 0.6004 0.8829; 0.3264 0.8529 0.1725; 0.3492 0.8828 0.6208; 0.4381 0.8388 0.9457; 0.6435 0.1383 0.1277; 0.6215 0.1425 0.3811; 0.6391 0.1517 0.6264; 0.6162 0.1447 0.8788; 0.5619 0.4005 0.1669; 0.6757 0.3929 0.4117; 0.5721 0.4079 0.6970; 0.6831 0.4057 0.9304; 0.6329 0.6405 0.1196; 0.6155 0.6507 0.3628; 0.6377 0.6447 0.6236; 0.6253 0.6384 0.8777; 0.5710 0.9112 0.1807; 0.6574 0.9007 0.4277; 0.5766 0.9273 0.6847; 0.6858 0.9079 0.9269; 0.8803 0.1189 0.1362; 0.8671 0.1061 0.3798; 0.8908 0.1040 0.6257; 0.8579 0.1201 0.8698; 0.8223 0.3519 0.1725; 0.9306 0.3431 0.4244; 0.8215 0.3433 0.6695; 0.9377 0.3375 0.9301; 0.8831 0.6099 0.1233; 0.8609 0.6051 0.3741; 0.8789 0.6067 0.6228; 0.8689 0.5939 0.8736; 0.8244 0.8476 0.1636; 0.9206 0.8490 0.4189; 0.8212 0.8464 0.6695; 0.9213 0.8244 0.9087"}}, "run_times": ["one phase's search with PET-MAD, and its r²SCAN+rVV10 relaxations in our DFT code, 20 runs (94 atoms): 609 to 9,970 s each on 8 vCPUs (AMD EPYC, AMD EPYC 9755, Intel Xeon).", "tighter r²SCAN+rVV10 relaxations of the phases in our DFT code, 12 runs (94 atoms): 49 to 259 s each on 8 vCPUs (AMD EPYC, Intel Xeon).", "r²SCAN+rVV10 single points in our DFT code, with a search for lower electronic states and Bader charges (94 atoms): 2,279 s on 8 vCPUs (Intel Xeon).", "the phases, bands and saddle relaxed again in r²SCAN, in our DFT code, with steps from PET-MAD (94 atoms): 1,746 s on 8 vCPUs (Intel Xeon).", "tighter r²SCAN relaxations of the phases in our DFT code (94 atoms): 447 s on 8 vCPUs (Intel Xeon).", "r²SCAN single points in our DFT code, with a search for lower electronic states (94 atoms): 461 s on 8 vCPUs (AMD EPYC 9755).", "the phases, bands and saddle relaxed again in PBEsol, in our DFT code, with steps from PET-MAD (94 atoms): 1,324 s on 8 vCPUs (Intel Xeon).", "tighter PBEsol relaxations of the phases in our DFT code (94 atoms): 117 s on 8 vCPUs (AMD EPYC).", "PBEsol single points in our DFT code, with a search for lower electronic states (94 atoms): 586 s on 8 vCPUs (Intel Xeon).", "the phases, bands and saddle relaxed again in LDA, in our DFT code, with steps from PET-MAD (94 atoms): 303 s on 8 vCPUs (AMD EPYC).", "tighter LDA relaxations of the phases in our DFT code (94 atoms): 197 s on 8 vCPUs (AMD EPYC).", "LDA single points in our DFT code, with a search for lower electronic states (94 atoms): 107 s on 8 vCPUs (AMD EPYC).", "HSE06 single points in our DFT code, with a search for lower electronic states (94 atoms): 63 s on one H100.", "r²SCAN+rVV10 single points in our DFT code, with a search for lower electronic states, 2 runs (94 atoms): 152 to 983 s each on 8 vCPUs (Intel Xeon)."]}